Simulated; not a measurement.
{"formula": "Cs2KPuO5", "space_group": "Immm", "property": "relaxed structure and formation energy", "method": {"name": "r²SCAN", "program": "dft", "known_error": "On compounds of Pa to Cm in our tests, with or without rVV10, it missed over 50 measured formation enthalpies by 0.07 to 0.08 eV per atom and 147 volumes by 2.2% on average."}, "notes": ["A learned potential took the relaxation's first steps, and DFT finished it. No distortion of lower symmetry was looked for, except any that an order of spins or orbitals brings, so the crystal may be unstable against one.", "The values with spin–orbit coupling rest on a further run, with no atom moved and the spins started along c. All the others leave it out. With Pa to Cm we haven't tested the coupling's effect on the formation energy against measurement, and it can differ much between functionals and between programs.", "The hull is built from a list of measured and predicted phases of these elements, in the same method. Most of those were relaxed by a learned potential and then loosely by DFT, which in a few left the potential's cell as it was.", "In our tests the cohesive energies of Th to Cm missed by up to 1 eV per atom.", "The density takes Pu's mass number as 244.", "A label such as O1 counts that element's sites, in the structure's order.", "The formation energy is relative to bcc Cs, bcc K, distorted δ-Pu (not its usual form, antiferromagnetic in r²SCAN, unlike the real metal) and O₂ molecules.", "Our list of phases has no other structure of this formula, so none was compared.", "A partly filled 5f shell has several states in r²SCAN, and a calculation can end in one that is up to 0.1 eV per atom above the lowest, with another gap and another ranking of the magnetic orders.", "The moments on plutonium are the spins alone, without the orbital moment, which opposes the spin and is usually as large or larger. The real moments on plutonium, and their order, may be quite different, or they may vanish.", "Plutonium has no stable isotope, so this crystal is radioactive.", "Its gap is called direct or indirect in the zone of the magnetic cell, which is twice as large as the crystal's primitive cell and folds its bands. r²SCAN puts the filled 5f levels of plutonium too high and the empty ones too low, so the real gap may be much wider than r²SCAN's, as it was by 1.5 to 2 eV in our tests of three dioxides.", "With spin–orbit coupling a gap in r²SCAN is usually too narrow, so it needn't be nearer the real one than the gap without.", "r²SCAN can choose the wrong magnetic order, or give one to a crystal that really has none."], "values": {"formation_energy_eV_per_atom": -2.229, "energy_above_hull_meV_per_atom": 9, "cohesive_energy_eV_per_atom": 4.41, "band_gap_eV": 1.85, "gap_is_direct": false, "least_direct_gap_eV": 1.87, "density_g_per_cm3": 5.58, "volume_Å3_per_atom": 20.81, "magnetic_order": "antiferromagnetic", "kind_of_order_is_decided_in_this_method": true, "net_moment_μB_per_formula_unit": 0.0, "formation_energy_with_spin_orbit_eV_per_atom": -2.295, "band_gap_with_spin_orbit_eV": 1.33, "dimensions_of_bonding": 3, "is_polar": false, "nearest_neighbours_Å": {"Pu–O": 1.93, "Cs–O": 3.02, "K–O": 3.12}, "neighbours": {"Cs": "7 O (2 at 3.02 and 5 at 3.07 Å)", "K": "10 O (8 at 3.12 and 2 at 3.15 Å)", "Pu": "6 O (4 at 1.93 and 2 at 2.16 Å) [PuO₆ octahedron, uneven bonds]", "O1": "2 Pu at 2.16 Å (180° apart), 2 Cs at 3.07 Å and 2 K at 3.15 Å", "O2": "1 Pu at 1.93 Å, 3 Cs (1 at 3.02 and 2 at 3.07 Å) and 2 K at 3.12 Å"}, "shortest_distances_of_other_pairs_Å": {"Cs–Pu": 3.76, "K–Pu": 3.82, "Cs–Cs": 3.89}, "lowest_mixture_of_other_formulas": [{"formula": "CsK2PuO5", "space_group": "Immm", "share_of_atoms": 0.5, "formation_energy_eV_per_atom": -2.282, "structure_is_from": "Alexandria"}, {"formula": "Cs2PuO4", "space_group": "I4/mmm", "share_of_atoms": 0.292, "formation_energy_eV_per_atom": -2.454, "structure_is_from": "the Materials Project"}, {"formula": "Cs5PuO6", "space_group": "C2/m", "share_of_atoms": 0.167, "formation_energy_eV_per_atom": -2.05, "structure_is_from": "Alexandria"}, {"formula": "CsO2", "space_group": "C2/c", "share_of_atoms": 0.042, "formation_energy_eV_per_atom": -0.957, "structure_is_from": "our own calculations"}], "energy_above_that_mixture_meV_per_atom": 9}, "structure": {"cell": {"a": 4.327, "b": 6.291, "c": 13.759}, "sites": [["Cs", "4i", 0, 0, 0.2768], ["K", "2b", 0, 0.5, 0.5], ["Pu", "2d", 0.5, 0, 0.5], ["O", "2c", 0.5, 0.5, 0], ["O", "8l", 0, 0.2834, 0.0997]], "relaxed_in": "r²SCAN", "before_relaxation": {"source": "a calculated one from the Alexandria database", "space_group": "Immm", "cell": {"a": 4.353, "b": 6.456, "c": 13.876}, "sites": [["Cs", "4i", 0, 0, 0.2766], ["K", "2b", 0, 0.5, 0.5], ["Pu", "2d", 0.5, 0, 0.5], ["O", "2c", 0.5, 0.5, 0], ["O", "8l", 0, 0.286, 0.1002]]}}, "notes_on_the_results": {"notes": ["Through its 6 O, Pu shares corners with 2 Pu (Pu–O–Pu 180°). That count leaves out Cs and K."]}, "run_times": {"relaxation_and_ground_state": ["The learned potential PET-OMat, first guess at the structure, which DFT may not use (9 atoms): 6 s on 4 vCPUs (Intel Xeon).", "r²SCAN single point, 11 runs: from 4 s (9 atoms, 48 k-points, light settings) to 52 s (18 atoms, 24 k-points, spin-polarised, light settings) on 4 vCPUs, summing to 3.8 min.", "r²SCAN single point, 7 runs (spin-polarised): from 9 s (9 atoms, 48 k-points) to 29 s (18 atoms, 120 k-points) on 16 vCPUs, summing to 2.2 min.", "r²SCAN relaxation (9 atoms, 48 k-points, spin-polarised, 6 steps): 1.9 min on 4 vCPUs (Intel Xeon).", "r²SCAN single point with band energies, 4 runs (18 atoms, spin-polarised): from 10 s (3×3×3 k-mesh, bands at 13 k-points) to 31 s (120 k-points, bands at 40 k-points) on 16 vCPUs (AMD EPYC), summing to 91 s.", "r²SCAN+SOC single point with band energies, 2 runs (18 atoms, 3×3×3 k-mesh): 71 s (bands at 13 k-points) and 7.5 min (with a search for the band edges over many further k-points) on 16 vCPUs (AMD EPYC).", "Together these used 3.7 vCPU-hours."]}}